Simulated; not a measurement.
{"formula": "Rb2NaIrH6", "space_group": "Fm-3m", "property": "electric field gradients and quadrupole couplings", "method": {"name": "r²SCAN", "program": "dft", "known_error": "In our tests on 74 crystals, 83 quadrupole couplings of various elements lay typically 10% from the measured ones, and within 25% four times in five, though small ones can be far off."}, "notes": ["The gradients are for atoms at rest. Vzz is the tensor's principal value of largest size. A coupling is the size of eQVzz/h, for the isotope's tabulated quadrupole moment Q (Stone, IAEA, INDC(NDS)-0833, 2021).", "Spin–orbit coupling is left out, which can move the gradients at and beside Ir. In our tests it moved some heavy elements' by next to nothing, and Bi's in Bi₂Se₃ by over half.", "Our tests had no ²H.", "The remaining notes are on the crystal's structure and ground state.", "The gap in r²SCAN is typically 20 to 30% too narrow, by our tests.", "With spin–orbit coupling a gap in r²SCAN is usually too narrow, so it needn't be nearer the real one than the gap without."], "values": {"sites": {"Rb": {"Vzz_1e21_V_per_m2": 0.0}, "Na": {"Vzz_1e21_V_per_m2": 0.0}, "Ir": {"Vzz_1e21_V_per_m2": 0.0}, "H": {"Vzz_1e21_V_per_m2": 1.25, "asymmetry": 0.0, "Vzz_axis": "along ⟨100⟩ (towards a neighbouring Ir)", "isotope": "2H", "quadrupole_coupling_size_MHz": 0.086, "highest_NQR_line_MHz": 0.065}}}, "structure": {"cell": {"a": 8.301}, "sites": [["Rb", "8c", 0.25, 0.25, 0.25], ["Na", "4a", 0, 0, 0], ["Ir", "4b", 0.5, 0.5, 0.5], ["H", "24e", 0.2964, 0, 0]], "relaxed_in": "r²SCAN", "starting_structure": "a calculated one from the Alexandria database"}, "ground_state": {"method": "r²SCAN", "program": "dft", "energy_above_hull_meV_per_atom": 26, "magnetic_order": "none"}, "notes_on_the_results": {"notes": ["Among the atoms of H, Vzz lies along 3 different directions."]}, "run_times": {"this_property": ["r²SCAN single point with electric field gradients (10 atoms, 7×7×7 k-mesh): 6 s on 4 vCPUs (Intel Xeon)."]}}